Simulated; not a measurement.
{"formula": "Li3BO3", "space_group": "P2_1/c", "property": "Seebeck coefficient against doping and temperature", "of": {"carriers": "electrons"}, "method": {"name": "Boltzmann equation at a constant relaxation time, on r²SCAN's bands with spin–orbit coupling", "program": "The DFT code and BoltzTraP2 26.3.1", "known_error": "In our only tests with gaps over 1 eV in r²SCAN, on three oxides and TiCoSb, whose gaps reach 2.2 eV, it fell short of all 14 measured coefficients, typically by a third. Our checks add no k-points between the lines that a note describes, so a value can occasionally be off by several times what they show, above all where many bands cross near an edge, as in a supercell."}, "notes": ["Each mass is that of one parabolic band with as many electrons and the same conductivity or Seebeck coefficient.", "The values without an axis are for grains of all orientations side by side. In so low a symmetry the axes are the conductivity's principal ones, which are found anew at each doping and temperature.", "While one sign of carrier conducts, the coefficient depends on how the relaxation time changes with energy, and not on its length. The second set of values has scattering in proportion to the density of states, which in doped crystals missed measurements by more, nearly always falling short, and sometimes had the wrong sign.", "The highest power factor is sought among the dopings of 10¹⁷ to 10²¹ per cm³ that give the coefficient the carriers' own sign, and leave the Fermi level within 0.5 eV of the gap.", "Doping only moves the Fermi level in the static crystal's bands, which is crude at 10²¹ per cm³. Phonon drag and polarons are left out, and whether the crystal can be so doped or so heated isn't calculated.", "The remaining notes are on the crystal's structure and ground state.", "The gap in r²SCAN is typically 20 to 30% too narrow, by our tests."], "structure": {"cell": {"a": 3.24, "b": 9.143, "c": 8.272, "beta": 101}, "sites": [["Li", "4e", 0.0087, 0.2324, 0.4826], ["Li", "4e", 0.2239, 0.0231, 0.8879], ["Li", "4e", 0.4076, 0.5729, 0.8671], ["B", "4e", 0.302, 0.1861, 0.2458], ["O", "4e", 0.1363, 0.1736, 0.7215], ["O", "4e", 0.2725, 0.0935, 0.1118], ["O", "4e", 0.4728, 0.1375, 0.4015]], "relaxed_in": "r²SCAN", "starting_structure": "a measured one from the Crystallography Open Database"}, "values": {"net_doping_per_cm3": [1e+18, 1e+19, 1e+20, 1e+21], "seebeck_coefficient_microvolt_per_K": {"300 K": [-452, -258, -96, -23], "600 K": [-543, -346, -163, -46], "900 K": [-598, -400, -210, -67]}, "seebeck_coefficient_with_scattering_by_density_of_states_microvolt_per_K": {"300 K": [-407, -215, -65, -10], "600 K": [-495, -299, -121, -20], "900 K": [-546, -349, -163, -30]}, "seebeck_coefficient_by_axis_microvolt_per_K": {"best conducting": {"300 K": [-453, -259, -97, -25], "600 K": [-545, -348, -165, -50], "900 K": [-600, -403, -213, -74]}, "second": {"300 K": [-451, -257, -94, -23], "600 K": [-541, -344, -161, -40], "900 K": [-594, -396, -207, -57]}, "third": {"300 K": [-452, -258, -95, null], "600 K": [-542, -346, -162, null], "900 K": [-596, -399, -209, -62]}}, "conductivity_over_relaxation_time_1e18_per_ohm_m_s": {"300 K": [0.039, 0.39, 3.8, 33], "600 K": [0.038, 0.38, 3.7, 33], "900 K": [0.037, 0.37, 3.6, 32]}, "conductivity_over_relaxation_time_by_axis_1e18_per_ohm_m_s": {"best conducting": {"300 K": [0.053, 0.53, 5.2, 47], "600 K": [0.052, 0.52, 5.2, 47], "900 K": [0.051, 0.51, 5.1, 47]}, "second": {"300 K": [0.033, 0.33, 3.1, 27], "600 K": [0.031, 0.31, 3.0, 26], "900 K": [0.03, 0.3, 2.9, 25]}, "third": {"300 K": [0.031, 0.31, 3.1, 26], "600 K": [0.03, 0.3, 3.0, 25], "900 K": [0.029, 0.29, 2.9, 24]}}, "fermi_level_above_the_conduction_band_bottom_eV": {"300 K": [-0.07, 0.0, 0.1, 0.45], "600 K": [-0.2, -0.07, 0.08, 0.44], "900 K": [-0.34, -0.16, 0.04, 0.43]}, "conductivity_mass_in_electron_masses": {"300 K": [0.72, 0.72, 0.74, 0.84], "600 K": [0.74, 0.74, 0.76, 0.86], "900 K": [0.76, 0.77, 0.78, 0.89]}, "seebeck_mass_in_electron_masses": {"300 K": [0.73, 0.73, 0.73, 0.78], "600 K": [0.74, 0.74, 0.74, 0.77], "900 K": [0.75, 0.75, 0.75, 0.76]}, "highest_power_factor_over_relaxation_time_1e10_W_per_m_K2_s": {"300 K": 3.6, "600 K": 10, "900 K": 18}, "doping_at_that_power_factor_per_cm3": {"300 K": 5e+19, "600 K": 2e+20, "900 K": 3e+20}, "seebeck_coefficient_at_that_power_factor_microvolt_per_K": {"300 K": -135, "600 K": -132, "900 K": -134}, "gap_of_these_bands_eV": 6.13}, "ground_state": {"method": "r²SCAN", "program": "dft", "energy_above_hull_meV_per_atom": 0, "magnetic_order": "none"}, "notes_on_the_results": {"notes": ["The bands have a gap of 6.13 eV, against a gap of 6.13 eV without spin–orbit coupling.", "Within 0.3 eV of their bottom, the conduction bands have minima at Γ (one valley).", "The sums count the calculated bands' states within 1.2 eV of the band edges, with BoltzTraP2's limit on the Fermi function's argument (fd._FD_XMAX) set to 60. For the second set, our script finds the mean squared velocity at each energy in bins of 0.005 meV, on up to eight randomly shifted k-meshes.", "BoltzTraP2 interpolated the bands from 447 k-points that symmetry leaves distinct, and misses further points near the edges by about 1 meV. The crystal's lattice planes lie up to 9.1 Å apart, so each k-point near a band edge was put on a line of 12 across the zone, at right angles to those planes. As a check, the sums were repeated with lines of half as many, and with a Fourier series that is smoother from one line to the next, each time with other random shifts. That changes the given tables of Seebeck coefficients and conductivities by 5% or less, with a coefficient's size taken as at least 86 μV/K and at most 500. Any that it changes by over 5%, or doesn't give, is null, as is an axis's coefficient wherever its conductivity is. So is any mass or power factor that rests on one, or itself changes by over 10%, or whose best doping isn't settled."]}, "run_times": {"this_property": ["r²SCAN+SOC single point with band energies, 3 runs (28 atoms, 48 k-points): from 16 s (bands at 34 k-points) to 47 s (bands at 78 k-points) on 16 vCPUs (Intel Xeon), summing to 86 s.", "r²SCAN+SOC single point with band energies, 2 runs (28 atoms, 48 k-points): 77 s (bands at 155 k-points) and 91 s (bands at 156 k-points) on 16 vCPUs (Intel Xeon).", "BoltzTraP2, band interpolation and Boltzmann transport, 3 runs (28 atoms, 18 bands): from 28 s (447 irreducible k-points) to 32 s (277 irreducible k-points) on 4 vCPUs (AMD EPYC), summing to 90 s.", "BoltzTraP2, band interpolation and search for valleys (28 atoms, 18 bands, 142 irreducible k-points): 2 s on 4 vCPUs (AMD EPYC).", "Together these used 74 vCPU-minutes."]}}